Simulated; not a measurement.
{"formula": "Rb2MgNp3O12", "space_group": "C2/m", "property": "magnetic ground state among collinear orders", "method": {"name": "r²SCAN+U (U = 1 eV on Np)", "program": "dft", "known_error": "Our tests don't give its error for the magnetic order of a compound of Np or Pu, and it can choose the wrong order, or give one to a crystal that really has none."}, "notes": ["The moments are spins alone, and a site's is that within a sphere whose radius is about 0.4 of its atom's shortest bond.", "A label such as Np1 counts that element's sites, in the structure's order.", "The values with spin–orbit coupling rest on a further run, with no atom moved and the spins started along c. All the others leave it out. A small change in an actinide's spin doesn't show that the coupling matters little.", "The moments on neptunium are the spins alone, without the orbital moment, which opposes the spin and is usually as large or larger. The real moments on neptunium, and their order, may be quite different, or they may vanish.", "With spin–orbit coupling a gap in r²SCAN+U is usually too narrow, so it needn't be nearer the real one than the gap without.", "With a U, an order of the f orbitals can distort a crystal far more than it really does."], "caution": "Some of these results are doubtful; see the notes after them.", "structure": {"cell": {"a": 12.486, "b": 7.922, "c": 7.32, "beta": 120.6}, "sites": [["Rb", "4i", 0.3674, 0, 0.6135], ["Mg", "2a", 0, 0, 0], ["Np", "2c", 0, 0, 0.5], ["Np", "4e", 0.25, 0.25, 0], ["O", "4i", 0.0625, 0, 0.3185], ["O", "4i", 0.3202, 0, 0.0604], ["O", "8j", 0.1277, 0.1885, 0.0596], ["O", "8j", 0.1324, 0.1988, 0.683]], "relaxed_in": "r²SCAN+U (U = 1 eV on Np)", "starting_structure": "a calculated one from the Alexandria database"}, "values": {"magnetic_order": "ferromagnetic", "kind_of_order_is_decided_in_this_method": false, "net_moment_μB_per_formula_unit": 1.0, "magnetisation_T": 0.037, "site_moments_μB": {"Np1": 0.89, "O1": -0.04}, "with_spin_orbit": {"sizes_of_spin_moments_μB": {"Np": {"from": 0.01, "to": 0.84}}, "net_spin_moment_μB_per_formula_unit": 0.95}, "without_it_on_the_same_k_points": {"sizes_of_spin_moments_μB": {"Np": {"from": 0.01, "to": 0.89}}, "net_spin_moment_μB_per_formula_unit": 1.0}, "list_of_orders": [{"order": "spins opposed in all of the Np1–Np1 pairs at 7.32 Å and all at 7.39 Å", "energy_meV_per_magnetic_atom": 0.0}, {"order": "parallel spins", "energy_meV_per_magnetic_atom": 0}, {"order": "spins opposed in all of the Np1–Np1 pairs at 7.32 Å and half at 7.39 Å", "energy_meV_per_magnetic_atom": 0.1}, {"order": "spins opposed in none of the Np1–Np1 pairs at 7.32 Å and half at 7.39 Å", "energy_meV_per_magnetic_atom": 0.2}]}, "ground_state": {"method": "r²SCAN+U", "program": "dft", "energy_above_hull_meV_per_atom": 60}, "notes_on_the_results": {"notes": ["By their coarse meshes of k-points, the list's energies can be several meV off.", "The crystal's relaxation began in space group R-3m with 18 atoms in the primitive cell, and didn't keep that symmetry.", "The magnetic order is undecided, since the lowest states are too close to rank with confidence. One of them has opposed spins and no net moment, and the values are for another. The spins lie 7.3 Å or more apart and hardly couple, so they would be paramagnetic at all but the lowest temperatures.", "This is the lowest state found from seven collinear starts. The list's distances and energies, per magnetic atom, are from rougher runs with fewer k-points, on the structure relaxed from parallel spins. With the full k-points, and relaxed only where that promised a gain, the best other state lies within 0.1 meV per magnetic atom of it. The list leaves out further states, from +0.3 up. The atoms that count as magnetic here are 1/3 of the Np.", "The electrons with a U may settle in several states, and this is the lowest that a search found in this cell. The orbitals with a U have less symmetry than the starting structure, and the atoms were free to follow. A run that starts from free atoms' orbitals, with high parallel spins, ends instead in a metal with moments of 0.3 μB. That lies 17 meV per atom above the lowest state that a search of the orbitals finds, with both on a starting guess that a learned potential had relaxed and DFT hadn't."]}}